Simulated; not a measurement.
{"formula": "Ni9Zn2Sn", "space_group": "P4/mmm", "property": "magnetic ground state among collinear orders", "method": {"name": "r²SCAN", "program": "dft", "known_error": "On metals of V to Ni other than oxides and halides in our tests, it told rightly whether a magnet has a net moment or is an antiferromagnet in 82 of 96, made strong magnets' net moments 14% too large on average, and gave moments to 13 of 22 that have no magnetic order. Its competing phases and elements may have used any of our builds. Put on one zero, their energies agreed within 0.13 meV per atom in nine of ten, but about one magnetic run in fifty ended in another state."}, "notes": ["The moments are spins alone, and a site's is that within a sphere whose radius is about 0.4 of its atom's shortest bond.", "A label such as Ni1 counts that element's sites, in the structure's order.", "The values with spin–orbit coupling rest on a further run, with no atom moved and the spins started along c. All the others leave it out.", "Moments that are too large can reverse the polarisation's sign, as they do in iron.", "In our tests r²SCAN made most magnetic metals' net moments too large, a few by over half. A weak moment can be several times too large, and even a large one may not be real."], "caution": "Some of these results are doubtful; see the notes after them.", "values": {"magnetic_order": "ferromagnetic", "kind_of_order_is_decided_in_this_method": false, "net_moment_μB_per_formula_unit": 3.36, "magnetisation_T": 0.28, "site_moments_μB": {"Ni1": 0.19, "Ni2": 0.52, "Ni3": 0.57, "Ni4": 0.38}, "spin_polarisation_at_fermi_level_percent": -63, "with_spin_orbit": {"sizes_of_spin_moments_μB": {"Ni": {"from": 0.19, "to": 0.57}}, "net_spin_moment_μB_per_formula_unit": 3.4}, "without_it_on_the_same_k_points": {"sizes_of_spin_moments_μB": {"Ni": {"from": 0.2, "to": 0.57}}, "net_spin_moment_μB_per_formula_unit": 3.41}, "list_of_orders": [{"order": "parallel spins", "energy_meV_per_magnetic_atom": 0}, {"order": "spins opposed in none of the Ni2–Ni3 pairs at 2.49 Å, none of the Ni2–Ni4 pairs at 3.41 Å, none of the Ni3–Ni3 pairs at 3.44 Å and all of the Ni4–Ni4 pairs at 3.78 Å (0.5 μB on only 8/9 of the Ni)", "energy_meV_per_magnetic_atom": 3.0}, {"order": "spins opposed in all of the Ni3–Ni3 pairs at 3.44 Å and none of the Ni4–Ni4 pairs at 3.78 Å (0.2 to 0.6 μB on only 7/9 of the Ni)", "energy_meV_per_magnetic_atom": 12.8}]}, "structure": {"cell": {"a": 3.615, "c": 10.605}, "sites": [["Ni", "1a", 0, 0, 0], ["Ni", "2e", 0, 0.5, 0.5], ["Ni", "2g", 0, 0, 0.338], ["Ni", "4i", 0, 0.5, 0.1781], ["Zn", "2h", 0.5, 0.5, 0.3398], ["Sn", "1c", 0.5, 0.5, 0]], "relaxed_in": "r²SCAN", "starting_structure": "a calculated one from the Alexandria database"}, "ground_state": {"method": "r²SCAN", "program": "dft", "energy_above_hull_meV_per_atom": 26}, "notes_on_the_results": {"notes": ["By their coarse meshes of k-points, the list's energies can be several meV off.", "The polarisation is averaged over about 0.1 eV, and is negative since it favours the minority spin.", "The magnetic order is undecided, since the lowest states are too close to rank with confidence. One of them has opposed spins and no net moment, and the values are for another.", "This is the lowest state found from 59 collinear starts. The list's distances and energies, per magnetic atom, are from rougher runs with fewer k-points, on the structure relaxed from parallel spins. With the two compared states relaxed and with the full k-points, the best other state lies 2.8 meV per magnetic atom higher. The list leaves out further states, from +18.7 up. The atoms that count as magnetic here are 8/9 of the Ni."]}}